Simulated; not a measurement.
{"formula": "Ti4Zn2In5", "space_group": "P2/m", "property": "optical response and colour of a metal", "method": {"name": "r²SCAN", "program": "dft", "known_error": "In our tests on 21 metals, its reflectance near 633 nm missed the measured one by 4 percentage points in the median, but by 19 to 28 in copper, TiN and AuAl₂, and in an earlier test by 38 in VN."}, "notes": ["The spectrum is that of independent particles, without local fields or spin–orbit coupling. The free electrons' damping isn't calculated, but taken as 0.1 eV. The transitions between bands are smeared by 0.1 eV, and their lifetimes, which would smooth peaks and dips, are left out.", "A reflectance is a flat surface's at normal incidence, and the colour is that of its mirror reflection in daylight. They and ε are means over polarisations. The film is free-standing and has that mean ε, and the sunlight is AM1.5G. The sphere is far smaller than the wavelength, and a value for a range is a mean over photon energy. The dip is the lowest clear local minimum from 390 to 750 nm, and its place is only rough.", "The lowest plasmon is taken as the first energy at which ε₁ rises through zero with an ε₂ under 2, or under 5 if that zero is sharp. The strongest peak of energy loss can lie far higher. Over 8 eV ε₁ often grazes zero, so the plasmon can be many eV wide, and another zero could have counted. Its energy hasn't been tested against measurement."], "values": {"unscreened_plasma_energy_of_free_electrons_eV": 1.9, "least_unscreened_plasma_energy_over_polarisations_eV": 1.42, "polarisation_of_plasmon_and_onset": "in the direction in which the crystal conducts best", "lowest_plasmon_eV": 13.97, "interband_onset_eV": null, "reflectance_percent": {"450 nm": 44, "550 nm": 48, "633 nm": 51, "650 nm": 52}, "permittivity_at_633_nm": {"ε1": 2.6, "ε2": 20}, "dip_in_reflectance": {"wavelength_nm": 400, "reflectance_percent": 41}, "interband_ε2": {"0.5 eV": 52, "0.75 eV": 41, "1 eV": 38, "1.25 eV": 31, "1.5 eV": 26, "2 eV": 19, "3 eV": 12, "5 eV": 14}, "colour_CIELAB": {"L*": 75, "a*": 1, "b*": 5, "C*": 5}, "sunlight_absorbed_by_an_opaque_piece_percent": 47, "daylight_through_a_10_nm_film_percent": 26, "width_of_hyperbolic_range_eV": 0.0, "absorption_of_a_small_sphere_in_water_um2_per_um3": {"400 to 700 nm": 14, "700 to 1350 nm": 4.7}, "mean_interband_ε2_from_800_to_2500_nm": 37}, "structure": {"cell": {"a": 7.322, "b": 3.059, "c": 9.194, "beta": 95.35}, "sites": [["Ti", "2m", 0.2595, 0, 0.5625], ["Ti", "2m", 0.3201, 0, 0.1331], ["Zn", "2n", 0.4297, 0.5, 0.3708], ["In", "1b", 0, 0.5, 0], ["In", "2n", 0.0516, 0.5, 0.3237], ["In", "2n", 0.3363, 0.5, 0.8489]], "relaxed_in": "r²SCAN", "starting_structure": "a calculated one from the Alexandria database"}, "ground_state": {"method": "r²SCAN", "program": "dft", "energy_above_hull_meV_per_atom": 44, "magnetic_order": "none"}, "notes_on_the_results": {"notes": ["The free electrons' plasma energy is 1.90 eV (2.5 along b, 1.6 nearly perpendicular to the bc plane and 1.4 at 3° from c). The plasmon is given for light polarised in the direction in which the crystal conducts best. That polarisation's ε₁ first rises through zero at 0.28 eV, but with an ε₂ of 74 that is too damped to count as a plasmon. The lowest zero that is sharp, or has little loss, is the plasmon at 13.97 eV.", "Up to 8 eV, the mean ε₂ of the transitions between bands has a local peak of 20 at 4.4 eV. For light polarised in the direction in which the crystal conducts best, the ε₂ of the transitions between bands is already over 1 at 0.3 eV, the lowest energy that is looked at, so no onset is given. A clear window, in which it stays under 1 just above the plasmon, is looked for only where the plasmon lies under 5 eV.", "At 633 nm, depending on the polarisation, the reflectance runs from 48 to 53%, a contrast of 5 points.", "The absorption of a small sphere of it in water has no strong, clear peak between 0.5 and 5 eV, but rises to 37 μm² per μm³ by 5 eV. The sphere's plasmon needs ε₁ near −3.5 and a small ε₂.", "From 1.12 eV to 1.64 eV, ε₁ is negative for one polarisation and positive for another, and that is the widest of several such stretches. But to count as hyperbolic it has to be larger in size than ε₂ in both, and no such range is 0.05 eV wide. Within that stretch it comes nearest at 1.44 eV, where ε is −4.1 + 24i along b and 11 + 27i at 7° from a."]}, "run_times": {"this_property": ["r²SCAN single point with independent-particle optics (11 atoms, 280 k-points, 140-point k-mesh for the optics, 150 bands, k·p interpolation between the k-points): 45 s on 16 vCPUs (AMD EPYC)."]}}